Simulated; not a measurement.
{"material": "amorphous SiO₂/largely crystalline HfO₂ with an oxide layer of 75% Y and 25% Li", "family": "dipole layers between amorphous silica and largely crystalline hafnia", "design": {"dopant": "Li", "codopant": "Y", "share": 75}, "added_cations_1e14_per_cm2": {"Li": 1.81, "Y": 5.44}, "method": "Learned potentials made this structure. NEP89 quenched the two films, and PET-MAD relaxed them, and then, with every mass set to 25 u, melted the middle of the stack at 5000 K, held it at 3200 K for 4.5 ps, cooled it to 1400 K in 9 ps and then to 100 K, and relaxed it. r²SCAN at 500 eV (PAW, Γ point, dipole correction) then relaxed it for up to 12 steps, towards 0.12 eV/Å. Atoms tagged 0 stayed where the potentials put them, and those tagged 2 moved as one body. The undoped stacks' and crystalline oxides' values were calculated beforehand in the DFT code, with the same PAW files. A threshold shift is the vacuum step of a blank, which is the same stack with a layer of HfO₂, less this stack's.", "check_against_measurements": "This method missed its check: for six elements, differences between mean shifts were 0.32 V off, where 0.25 was allowed and predicting no change gives 0.44. That supports a large change's direction, and not its size. The other quantities are unchecked. No measured shift was compared for Li. Measured with Y alone, in other stacks: −0.14 V for 0.1 nm of its oxide, and −0.22 V for 0.7 nm (Zheng et al., IEEE Transactions on Electron Devices, 2022).", "limits": "There is no silicon channel, gate metal or fixed charge, and the layer was put at the interface by hand. The potentials have no explicit long-range electrostatics. PET-MAD's energies favour large dipoles more than r²SCAN's do, so it probably exaggerates differences between layers. The slab's free faces can set its gap. The melt's height is fixed by an assumed volume for each oxide, which the added thickness mostly repeats.", "note": "This is one small glass. Its step scatters from glass to glass by 0.6 to 1.2 V, depending on the layer, so only the mean of many is a prediction. A state's shares are as the DFT code divides it among the atoms, and another division would give other shares.", "zero_of_the_shifts": "The blank only adds HfO₂ to HfO₂, which should shift nothing, yet its vacuum step lies 0.26 ± 0.05 V from that of the stack with no layer, for an unknown cause. So the zero of these shifts is unsure by about that much, and those from the blank were mostly more negative than the measured ones.", "threshold_shift_of_all_cells_V": {"mean": -0.529, "standard_error": 0.073, "cells": 128, "mean_from_the_stack_with_no_layer": -0.265}, "r2SCAN": {"vacuum_step_hafnia_less_silica_eV": -1.134, "slab_gap_eV": 4.345, "highest_filled_state_shares": {"O": 0.95, "Si": 0.0, "Hf": 0.03, "Y": 0.01, "Li": 0.0}, "lowest_empty_state_shares": {"O": 0.41, "Si": 0.0, "Hf": 0.58, "Y": 0.01, "Li": 0.0}, "threshold_shift_V": -0.454, "largest_force_left_eV_per_angstrom": 0.072, "dopants": {"Li": {"effective_coordination_number": 2.51, "oxygen_bond_angstrom": 1.956, "share_of_its_oxygens_on_Si": 1.0, "share_of_its_oxygens_on_Hf": 0.0}, "Y": {"effective_coordination_number": 5.1, "oxygen_bond_angstrom": 2.246, "share_of_its_oxygens_on_Si": 0.68, "share_of_its_oxygens_on_Hf": 0.36}}, "Si_O_Si_bridges": 39, "oxygens_on_one_Si": 18, "O_O_bonds": 0}, "structure_from_the_learned_potentials": {"cell_angstrom": [10.5, 10.5, 28.0], "elements": "O Si O O Si O O O O O O O Si Si O O Si Si O O Si O O O O O O Si Si O Si Si O Si Si Si O Si O O O Si Si O O O O O Si Si O O Si Si O O O O O O Si O O O O Si O O O O Si O O O O Hf O O Hf O O O O O O O Hf O O O O O O Hf O O O O Hf O O O Hf Hf O O Hf Hf O O O O O O O O Hf O Hf O Hf Hf O Hf O Hf O Hf O Hf Hf O Hf O O Hf O Hf Hf O O Hf O Hf Y O Li O Y Y O Y O O O Y O Y O O O Li", "tags": "111010100010011100000100100111111011000101011111000100100001010010110010122222112211112221212122112212111122211111121222122221212111212122211211111111111111111111", "positions_angstrom": [[3.265, 5.731, 10.077], [3.647, 9.18, 15.279], [0.037, 1.811, 9.725], [10.174, 3.996, 5.027], [7.699, 5.405, 15.509], [6.128, 1.006, 5.505], [5.843, 1.334, 10.11], [4.032, 7.667, 8.128], [0.287, 7.834, 7.343], [8.171, 8.088, 7.692], [4.165, 1.538, 11.981], [9.475, 1.37, 5.418], [5.433, 10.312, 6.399], [3.44, 4.245, 9.397], [9.719, 8.736, 9.694], [1.024, 9.8, 11.381], [9.619, 8.668, 8.093], [2.504, 10.096, 6.661], [2.319, 4.42, 5.405], [2.261, 8.677, 5.859], [0.765, 8.012, 5.798], [6.869, 6.972, 9.729], [1.303, 0.606, 6.288], [10.314, 9.224, 5.188], [8.87, 0.965, 11.633], [5.412, 8.695, 6.082], [7.575, 3.194, 5.329], [3.784, 6.824, 11.299], [3.808, 1.146, 13.522], [4.712, 3.571, 10.117], [6.827, 6.983, 11.344], [8.947, 1.683, 10.17], [10.48, 4.485, 9.6], [4.936, 7.294, 6.824], [5.254, 2.426, 11.134], [0.66, 3.177, 10.363], [6.409, 2.52, 7.631], [6.594, 1.3, 8.692], [6.242, 6.45, 7.271], [2.201, 3.329, 9.935], [8.523, 5.543, 8.251], [0.488, 8.454, 10.726], [10.264, 0.127, 6.072], [8.082, 0.802, 9.129], [0.236, 3.164, 11.926], [2.208, 1.409, 13.776], [7.289, 8.418, 11.912], [4.588, 2.187, 14.493], [9.132, 2.937, 5.735], [0.816, 5.0, 5.659], [6.099, 10.469, 7.882], [1.599, 7.827, 9.635], [6.217, 2.586, 6.006], [9.75, 4.507, 8.125], [2.792, 6.695, 12.521], [9.269, 3.171, 7.34], [0.504, 5.069, 7.257], [4.152, 6.164, 5.948], [0.719, 6.55, 5.095], [3.856, 8.306, 10.531], [3.755, 4.588, 6.178], [5.318, 6.447, 11.759], [2.544, 9.824, 8.253], [3.454, 4.271, 7.742], [10.496, 7.31, 11.72], [7.463, 6.754, 8.264], [8.28, 3.138, 10.202], [7.891, 5.936, 11.997], [3.888, 0.28, 6.258], [4.923, 3.544, 5.68], [3.028, 8.481, 9.119], [9.679, 10.195, 7.535], [1.45, 0.909, 19.23], [2.816, 2.594, 20.953], [0.09, 2.586, 21.148], [4.22, 7.835, 21.443], [2.848, 0.837, 22.904], [8.1, 0.838, 22.904], [0.103, 4.354, 17.18], [3.903, 9.885, 16.804], [0.084, 6.082, 21.152], [8.094, 4.336, 22.919], [6.143, 4.982, 15.96], [6.76, 4.314, 19.087], [7.698, 6.87, 14.892], [0.936, 6.207, 17.284], [9.467, 4.333, 21.443], [2.844, 4.334, 22.914], [0.409, 0.831, 22.963], [8.67, 5.289, 16.859], [2.807, 6.08, 20.956], [9.267, 9.827, 17.144], [8.057, 6.08, 20.958], [8.1, 5.937, 18.848], [8.067, 2.596, 20.958], [0.091, 9.58, 21.144], [6.371, 2.544, 17.343], [4.022, 8.111, 19.104], [1.558, 2.585, 22.536], [8.097, 7.833, 22.909], [1.452, 8.02, 19.111], [5.655, 7.84, 22.973], [5.05, 7.775, 17.386], [0.027, 0.954, 17.773], [1.448, 4.325, 18.866], [9.303, 4.335, 19.278], [4.22, 4.337, 21.443], [6.809, 2.588, 22.54], [5.336, 9.585, 21.151], [9.986, 9.813, 14.196], [9.24, 0.806, 19.332], [6.344, 9.418, 17.61], [8.821, 7.81, 19.23], [4.004, 4.222, 19.368], [6.788, 0.838, 19.106], [0.405, 7.834, 22.968], [5.255, 4.388, 17.745], [5.66, 0.837, 22.966], [9.472, 7.831, 21.44], [5.653, 4.336, 22.972], [8.03, 9.637, 18.755], [4.226, 0.838, 21.439], [2.845, 7.833, 22.91], [6.804, 6.086, 22.543], [5.341, 2.589, 21.15], [7.875, 2.612, 18.8], [5.333, 6.088, 21.157], [2.485, 9.622, 18.8], [2.814, 9.584, 20.955], [2.289, 6.22, 18.764], [0.174, 8.878, 15.769], [1.293, 2.474, 17.168], [1.557, 9.581, 22.535], [4.546, 7.851, 15.427], [8.066, 9.584, 20.956], [2.601, 2.665, 18.864], [0.403, 4.332, 22.969], [9.477, 0.833, 21.438], [6.807, 9.585, 22.537], [4.019, 0.824, 19.213], [2.137, 8.622, 15.077], [1.553, 6.08, 22.54], [6.398, 6.55, 18.045], [5.338, 0.847, 17.721], [2.018, 6.307, 14.556], [1.306, 10.015, 17.095], [7.735, 9.937, 10.965], [0.85, 4.354, 15.333], [2.545, 2.974, 15.384], [8.946, 7.669, 13.293], [10.463, 7.173, 14.835], [0.323, 0.726, 12.708], [7.895, 4.262, 14.342], [3.828, 6.01, 17.44], [3.512, 4.714, 14.599], [8.458, 3.879, 12.212], [6.253, 3.148, 12.18], [5.466, 4.169, 14.017], [3.907, 2.723, 17.261], [9.269, 2.538, 17.334], [4.123, 10.138, 14.051], [1.223, 6.015, 9.974]]}, "structure_after_r2SCAN": {"cell_angstrom": [10.5, 10.5, 28.0], "elements": "O Si O O Si O O O O O O O Si Si O O Si Si O O Si O O O O O O Si Si O Si Si O Si Si Si O Si O O O Si Si O O O O O Si Si O O Si Si O O O O O O Si O O O O Si O O O O Si O O O O Hf O O Hf O O O O O O O Hf O O O O O O Hf O O O O Hf O O O Hf Hf O O Hf Hf O O O O O O O O Hf O Hf O Hf Hf O Hf O Hf O Hf O Hf Hf O Hf O O Hf O Hf Hf O O Hf O Hf Y O Li O Y Y O Y O O O Y O Y O O O Li", "tags": "111010100010011100000100100111111011000101011111000100100001010010110010122222112211112221212122112212111122211111121222122221212111212122211211111111111111111111", "positions_angstrom": [[3.425, 5.774, 10.098], [3.712, 9.536, 15.13], [0.078, 1.841, 9.826], [10.174, 3.996, 5.027], [7.77, 5.721, 15.334], [6.128, 1.006, 5.505], [5.936, 1.357, 10.166], [4.032, 7.667, 8.128], [0.287, 7.834, 7.343], [8.171, 8.088, 7.692], [4.15, 1.774, 11.847], [9.475, 1.37, 5.418], [5.433, 10.312, 6.399], [3.471, 4.315, 9.374], [9.747, 8.719, 9.685], [1.023, 9.826, 11.353], [9.619, 8.668, 8.093], [2.504, 10.096, 6.661], [2.319, 4.42, 5.405], [2.261, 8.677, 5.859], [0.765, 8.012, 5.798], [6.807, 6.994, 9.707], [1.303, 0.606, 6.288], [10.314, 9.224, 5.188], [8.834, 1.045, 11.629], [5.412, 8.695, 6.082], [7.575, 3.194, 5.329], [3.841, 6.906, 11.269], [3.833, 1.476, 13.401], [4.796, 3.608, 9.938], [6.839, 7.125, 11.314], [8.945, 1.735, 10.16], [10.459, 4.511, 9.595], [4.936, 7.294, 6.824], [5.326, 2.577, 11.056], [0.685, 3.27, 10.348], [6.409, 2.52, 7.631], [6.594, 1.3, 8.692], [6.242, 6.45, 7.271], [2.245, 3.427, 9.983], [8.523, 5.543, 8.251], [0.526, 8.474, 10.678], [10.264, 0.127, 6.072], [8.107, 0.857, 9.092], [0.277, 3.343, 11.916], [2.231, 1.674, 13.673], [7.23, 8.594, 11.823], [4.59, 2.587, 14.298], [9.132, 2.937, 5.735], [0.816, 5.0, 5.659], [6.099, 10.469, 7.882], [1.66, 7.808, 9.677], [6.217, 2.586, 6.006], [9.75, 4.507, 8.125], [2.738, 6.736, 12.403], [9.269, 3.171, 7.34], [0.504, 5.069, 7.257], [4.152, 6.164, 5.948], [0.719, 6.55, 5.095], [3.925, 8.38, 10.512], [3.755, 4.588, 6.178], [5.351, 6.556, 11.857], [2.544, 9.824, 8.253], [3.454, 4.271, 7.742], [10.558, 7.35, 11.729], [7.463, 6.754, 8.264], [8.294, 3.19, 10.172], [7.942, 6.123, 11.939], [3.888, 0.28, 6.258], [4.923, 3.544, 5.68], [3.041, 8.487, 9.116], [9.679, 10.195, 7.535], [1.516, 1.329, 19.048], [2.887, 3.041, 20.747], [0.161, 3.033, 20.942], [4.291, 8.282, 21.237], [2.919, 1.284, 22.698], [8.171, 1.285, 22.699], [0.186, 4.755, 16.999], [3.955, 10.242, 16.659], [0.155, 6.529, 20.946], [8.165, 4.784, 22.713], [6.208, 5.349, 15.777], [6.83, 4.762, 18.853], [7.718, 7.16, 14.663], [1.21, 6.552, 16.953], [9.538, 4.78, 21.238], [2.915, 4.781, 22.708], [0.48, 1.278, 22.757], [8.768, 5.698, 16.668], [2.878, 6.527, 20.75], [9.346, 10.256, 16.972], [8.128, 6.527, 20.752], [8.183, 6.381, 18.651], [8.138, 3.043, 20.752], [0.162, 10.028, 20.938], [6.457, 2.943, 17.146], [4.114, 8.52, 18.939], [1.629, 3.032, 22.33], [8.168, 8.28, 22.703], [1.549, 8.416, 18.81], [5.726, 8.287, 22.767], [5.147, 8.202, 17.212], [0.103, 1.382, 17.589], [1.51, 4.765, 18.689], [9.38, 4.771, 19.068], [4.291, 4.784, 21.237], [6.88, 3.035, 22.334], [5.407, 10.032, 20.946], [10.008, 10.147, 14.06], [9.303, 1.247, 19.13], [6.432, 9.863, 17.418], [8.921, 8.252, 19.032], [4.05, 4.682, 19.158], [6.856, 1.276, 18.93], [0.476, 8.281, 22.762], [5.314, 4.769, 17.523], [5.731, 1.284, 22.76], [9.543, 8.278, 21.234], [5.724, 4.784, 22.766], [8.104, 10.071, 18.567], [4.297, 1.286, 21.234], [2.916, 8.28, 22.705], [6.875, 6.533, 22.338], [5.412, 3.036, 20.944], [7.948, 3.05, 18.596], [5.404, 6.535, 20.951], [2.568, 10.047, 18.593], [2.885, 10.031, 20.749], [2.443, 6.617, 18.563], [0.243, 9.284, 15.628], [1.361, 2.91, 17.005], [1.628, 10.028, 22.33], [4.644, 8.235, 15.257], [8.137, 10.031, 20.75], [2.665, 3.092, 18.679], [0.474, 4.779, 22.764], [9.548, 1.28, 21.232], [6.878, 10.032, 22.332], [4.091, 1.26, 19.018], [2.201, 8.987, 14.923], [1.624, 6.528, 22.334], [6.548, 7.035, 17.805], [5.426, 1.26, 17.542], [2.017, 6.62, 14.624], [1.394, 10.481, 16.889], [7.355, 10.301, 11.139], [0.864, 4.695, 15.124], [2.59, 3.323, 15.2], [8.988, 8.002, 13.176], [10.461, 7.563, 14.772], [0.391, 0.922, 12.524], [7.97, 4.525, 14.238], [3.972, 6.44, 17.249], [3.584, 5.095, 14.586], [8.502, 4.065, 12.136], [6.276, 3.362, 12.094], [5.48, 4.638, 13.793], [3.976, 3.127, 17.08], [9.343, 2.96, 17.136], [4.229, 10.491, 13.928], [1.339, 6.097, 11.182]]}, "run_times": ["melt and quench of 2 cells with the learned potential PET-MAD, 64 runs (162 atoms): 1,920 to 5,790 s each on 4 vCPUs (AMD EPYC, Intel Xeon).", "r²SCAN relaxation, 128 runs (162 atoms): 92 to 1,271 s each on 16 vCPUs (AMD EPYC, Intel Xeon).", "HSE06 single point, 4 runs (162 atoms): 438 to 804 s each on 16 vCPUs (AMD EPYC, Intel Xeon)."]}